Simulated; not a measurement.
{"formula": "C11H10N4", "space_group": "P-1", "property": "orbital make-up of the electronic states", "method": {"name": "r²SCAN+rVV10, with Löwdin's projections of the states", "program": "our DFT code", "known_error": "In our tests on 61 crystals, our DFT code and VASP agreed within 0.05 eV on a centre and 1 point on a share nine times in ten, but another choice of orbitals often changes a share by 10 to 60% of itself, and typically moves a centre by 0.1 eV, or by 0.3 for an early metal's d and 0.7 for a metal's p."}, "notes": ["Our DFT code projects the states on free atoms' orbitals, made orthogonal by Löwdin's method, and our own script averages over energy, so counts and shares are approximate.", "A shell's centre is the mean energy of the middle 80% of its filled states, over all its element's atoms, and its marks are the means around their 10% and 90% points. Its count includes its share of the bonds, so a formally empty shell has one too.", "Energies are from the valence-band top, and states are counted down to −12 eV. A shell may have gaps between its marks, so its centre is a mean and needn't be a level. Weight in a distant band can pull a mark far out, and the centre too.", "The shares of the highest filled and the lowest empty state are means over any states that are degenerate with them. Those within 0.3 eV can differ, since a flatter band nearby can outweigh that state.", "The rest of the states lies in shells that aren't named, such as most elements' outer s, or in no orbital, as between the atoms.", "The remaining notes are on the crystal's structure and ground state.", "In a crystal of molecules, the gap in r²SCAN+rVV10 was typically 35 to 45% narrower than by G₀W₀ in our tests."], "caution": "Some of these results are doubtful; see the notes after them.", "values": {"filled_shells": {"C 2p": {"electrons_per_atom": 2.7, "centre_eV": -5.12, "lower_mark_eV": -9.4, "upper_mark_eV": -1.1}, "H 1s": {"electrons_per_atom": 0.7, "centre_eV": -6.18, "lower_mark_eV": -9.8, "upper_mark_eV": -3.5}, "N 2p": {"electrons_per_atom": 3.2, "centre_eV": -5.16, "lower_mark_eV": -10.4, "upper_mark_eV": -1.9}}, "shares_within_0.3_eV_of_the_valence_band_top_percent": {"C 2p": 78, "N 2p": 19, "H 1s": 2, "the rest": 1}, "shares_within_0.3_eV_of_the_conduction_band_bottom_percent": {"C 2p": 65, "N 2p": 29, "H 1s": 1, "the rest": 5}, "shares_of_the_highest_filled_state_percent": {"C 2p": 75, "N 2p": 22, "H 1s": 3, "the rest": 1}, "shares_of_the_lowest_empty_state_percent": {"C 2p": 64, "N 2p": 29, "H 1s": 2, "the rest": 5}}, "structure": {"cell": {"a": 6.854, "b": 8.152, "c": 8.419, "alpha": 88.44, "beta": 72.32, "gamma": 86.86}, "sites": [["C", "2i", 0.1202, 0.4263, 0.2773], ["C", "2i", 0.2137, 0.9117, 0.3126], ["C", "2i", 0.2481, 0.091, 0.9765], ["C", "2i", 0.2561, 0.9223, 0.0055], ["C", "2i", 0.2517, 0.1435, 0.8181], ["C", "2i", 0.2569, 0.6743, 0.1178], ["C", "2i", 0.2676, 0.0314, 0.6903], ["C", "2i", 0.2745, 0.8061, 0.8781], ["C", "2i", 0.2769, 0.6472, 0.953], ["C", "2i", 0.281, 0.8635, 0.7181], ["C", "2i", 0.2984, 0.4201, 0.4403], ["H", "2i", 0.0137, 0.4038, 0.2094], ["H", "2i", 0.1115, 0.8382, 0.4096], ["H", "2i", 0.143, 0.0344, 0.3126], ["H", "2i", 0.2396, 0.1772, 0.0742], ["H", "2i", 0.2439, 0.2742, 0.7917], ["H", "2i", 0.2701, 0.0783, 0.5681], ["H", "2i", 0.2989, 0.5286, 0.8945], ["H", "2i", 0.2945, 0.7782, 0.6181], ["H", "2i", 0.3604, 0.9196, 0.3369], ["H", "2i", 0.3655, 0.3814, 0.5368], ["N", "2i", 0.1537, 0.337, 0.4003], ["N", "2i", 0.2401, 0.5567, 0.2445], ["N", "2i", 0.2438, 0.8385, 0.1516], ["N", "2i", 0.3566, 0.554, 0.3501]], "relaxed_in": "r²SCAN+rVV10", "starting_structure": "a measured one from the Crystallography Open Database"}, "ground_state": {"method": "r²SCAN+rVV10", "program": "our DFT code", "energy_above_hull_meV_per_atom": 221, "magnetic_order": "none"}, "notes_on_the_results": {"notes": ["What a shell has below the lowest energy that is counted, as in the 2s bands of N, O and F, is left out, so its count can be short. That limit may run through a band here, so the marks and centres of N 2p may depend on it."]}, "run_times": {"this_property": ["Our DFT code, r²SCAN+rVV10 single point with density of states (50 atoms, 36 k-points, 441-point k-mesh for the density of states): 86 s on 16 vCPUs (AMD EPYC)."]}}